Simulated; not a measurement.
{"formula": "Sc6CoGa5", "space_group": "Cmmm", "property": "Bader charges", "method": {"name": "r²SCAN, with Bader's analysis of the density", "program": "our DFT code", "known_error": "In our tests on over 100 crystals, our DFT code's and VASP's mean charges of an element differed by 0.01 e in the median, and by about 0.3 e at most, in perchlorates, where our DFT code's match a calculation with all the electrons."}, "notes": ["Sites are numbered by element in the order of the structure's list, and are given only where an element's atoms differ by 0.05 e or more.", "A Bader charge is not an oxidation state: in a salt it's usually smaller, and in an alloy it also counts how the atoms share the space.", "Our own script averages the atoms' charges, and gives any maximum of the density on a bond between two like atoms of a non-metal or metalloid to those atoms.", "Electrons between the atoms, as in an electride, count as an atom's unless the density has a maximum there.", "The remaining notes are on the crystal's structure and ground state.", "r²SCAN puts the magnetic metals Cr, Fe and Co too low in energy beside many of their compounds, so one that has been made can seem unstable, most of all where that element is among its competing phases.", "r²SCAN can give a metal moments that are too large, or that the real one lacks, and can choose the wrong order."], "caution": "The crystal's structure or ground state is in some doubt; see the notes after the results.", "structure": {"cell": {"a": 4.683, "b": 14.07, "c": 6.636}, "sites": [["Sc", "4k", 0, 0, 0.2473], ["Sc", "8n", 0, 0.3356, 0.2448], ["Co", "2b", 0.5, 0, 0], ["Ga", "2c", 0.5, 0, 0.5], ["Ga", "4i", 0, 0.1611, 0], ["Ga", "4j", 0, 0.1684, 0.5]], "relaxed_in": "r²SCAN", "starting_structure": "a calculated one from the Alexandria database"}, "values": {"mean_charges_e": {"Sc": 1.41, "Co": -1.23, "Ga": -1.44}, "charges_of_unlike_sites_e": {"Ga1": -1.47, "Ga2": -1.5, "Ga3": -1.37}, "mean_basin_volumes_Å3": {"Sc": 11.9, "Co": 21.8, "Ga": 25.1}}, "ground_state": {"method": "r²SCAN", "program": "our DFT code", "energy_above_hull_meV_per_atom": 19, "magnetic_order": "ferromagnetic", "kind_of_order_is_decided_in_this_method": false}, "notes_on_the_results": {"notes": ["The remaining notes are on the crystal's structure and ground state.", "The magnetic order is undecided, since the lowest states are too close to rank with confidence."]}, "run_times": {"this_property": ["Our DFT code, r²SCAN single point with Bader charges (12 atoms, 480 k-points, spin-polarised): 42 s on 16 vCPUs (AMD EPYC)."]}}